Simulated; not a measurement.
{"formula": "Cs9Tl4O3", "space_group": "I23", "property": "surface energy and work function", "of": {"face": "(2 1 1)", "terminations": ["2 Cs, with O at 0.18 Å beneath it as cut", "Cs, with Cs at 0.55 Å and Tl at 0.66 Å beneath it as cut"]}, "method": {"name": "r²SCAN on a slab", "program": "dft", "known_error": "In our r²SCAN tests on four faces of Fe and Ni, work functions were 0.25 to 1.0 eV too low, and Fe's mean surface energy matched measurement; other magnets' are untested."}, "notes": ["The slab was started in the crystal's magnetic order, and no other was tried at the face.", "The surface stress is rough: in our test on one face of a metal, it went from 0.8 to 1.9 N/m with the mesh and the thickness.", "The cut breaks 3.6 Cs–O (2.85 to 2.98 Å), 2.2 Cs–Tl (4.04 Å) and 1.3 Tl–Tl (3.15 Å) bonds per nm², for the two new faces together.", "The slab's two sides differ, so its energy and stress are their means, and any pair of numbers is in the order of the terminations.", "The slab is bare and stoichiometric. A learned potential (PET-OMat) chose its cut and starting positions, from which r²SCAN relaxed it, with its middle held. A reconstruction may have been missed, and no other thickness was tried.", "The values leave out spin–orbit coupling.", "The remaining notes are on the crystal's structure and ground state.", "The ground state's band edges weren't searched for again with spin–orbit coupling, so its gap with that may be too wide. The ground state's two gaps alone don't show whether spin–orbit coupling has inverted the bands.", "r²SCAN can give a metal moments that are too large, or that the real one lacks, and can choose the wrong order."], "caution": "Some of these results are doubtful; see the notes after them.", "structure": {"cell": {"a": 13.523}, "sites": [["Cs", "12d", 0.365, 0, 0], ["Cs", "24f", 0.0465, 0.2849, 0.3302], ["Tl", "8c", 0.0876, 0.0876, 0.0876], ["Tl", "8c", 0.3644, 0.3644, 0.3644], ["O", "12e", 0.1683, 0.5, 0]], "relaxed_in": "r²SCAN", "starting_structure": "a measured one from the Crystallography Open Database", "slab": {"atoms": 64, "thickness_A": 11.0, "surface_cell": {"a": 11.71, "b": 19.12, "gamma": 90.0}}}, "values": {"mean_surface_energy_J_per_m2": 0.21, "work_function_eV": null, "mean_tensile_surface_stress_averaged_over_directions_N_per_m": 0.2, "outer_atoms_move_out_from_slab_middle_A": [{"Cs": {"least": 0.11, "greatest": 0.43}}, {"Cs": -0.07}]}, "ground_state": {"method": "r²SCAN", "program": "dft", "energy_above_hull_meV_per_atom": 12, "magnetic_order": "ferromagnetic", "kind_of_order_is_decided_in_this_method": false}, "notes_on_the_results": {"notes": ["The crystal has next to no gap, but the slab has one of 0.20 eV, and its Fermi level is taken at the middle of that. So its levels are unreliable, and aren't given as values.", "Relaxing moves Cs atoms by up to 1.8 Å, so the values are of a face that has rearranged, and may no longer end as it was cut.", "The atoms of so soft a crystal can stay where the learned potential left them, with forces under the limit, so the outer atoms' moves are unsure.", "Another cut of this face gives 0.19 J/m², as the mean of its two sides.", "The remaining notes are on the crystal's structure and ground state.", "The ground state's Fermi level lies about 0.5 eV below a gap of about 0.3 eV, with 4 holes between them for every 32 atoms.", "The moments vanish in a run with spin–orbit coupling, so the magnetic order that is given may exist only without it."]}, "run_times": {"this_property": ["The learned potential PET-OMat, first guess at the structure, which DFT may not use (32 atoms): 14 s on 4 vCPUs (AMD EPYC).", "The learned potential PET-OMat, screening and relaxations of candidate slabs, 4 runs: from 83 s (at most 96 atoms, 1 face) to 5.4 min (at most 96 atoms, 7 faces) on 16 vCPUs, summing to 13 min.", "r²SCAN relaxation in a fixed cell, 4 runs (64 atoms, spin-polarised, cell with vacuum): from 3.0 min (9 k-points, 6 steps) to 26 min (8 k-points, 13 steps) on 16 vCPUs, summing to 61 min.", "r²SCAN relaxation in a fixed cell, 2 runs (64 atoms, 16 k-points, spin-polarised, cell with vacuum): 12 min (9 steps) and 16 min (6 steps) on 32 vCPUs (Intel Xeon).", "r²SCAN single point, 9 runs (spin-polarised): from 3.0 min (32 atoms, 160 k-points) to 26 min (64 atoms, 25 k-points, cell with vacuum) on 16 vCPUs, summing to 83 min.", "r²SCAN single point with band energies (64 atoms, 15 k-points, bands at 10 k-points, spin-polarised, cell with vacuum): 42 min on 16 vCPUs (Intel Xeon).", "Together these used 68 vCPU-hours.", "These runs were for 6 cuts of its faces together."]}}